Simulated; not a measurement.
{"formula": "CaLaBiFeO6", "space_group": "Pc", "property": "surface energy and work function", "of": {"face": "(0 0 1)", "terminations": ["2 O, with BiFe at 0.45 Å beneath it as cut", "O, with CaLa at 0.13 Å beneath it as cut"]}, "method": {"name": "r²SCAN on a slab", "program": "dft", "known_error": "In our r²SCAN tests on four faces of Fe and Ni, work functions were 0.25 to 1.0 eV too low, and Fe's mean surface energy matched measurement; other magnets' are untested."}, "notes": ["The slab was started in the crystal's magnetic order, and no other was tried at the face.", "The surface stress is rough: in our test on one face of a metal, it went from 0.8 to 1.9 N/m with the mesh and the thickness.", "The moments are sizes, for each element's outermost atoms, however deep those lie. Each is within a sphere whose radius is about 0.4 of its atom's shortest bond, so a change in that bond at the face changes the value by that alone.", "The cut breaks 9.1 Ca–O (2.40 to 2.93 Å), 9.1 La–O (2.41 to 2.89 Å), 3.0 Bi–O (2.23 Å) and 3.0 Fe–O (2.02 Å) bonds per nm², for the two new faces together.", "The slab's two sides differ, so its energy and stress are their means, and any pair of numbers is in the order of the terminations.", "The slab's atoms weren't shaken in DFT, so any distortion that orders the orbitals at the face may have been missed. In our tests with a U on six faces whose ions have a choice of orbitals, shaking lowered two surface energies, by 12 and 23%.", "The slab is bare and stoichiometric. A learned potential (PET-OMat) chose its cut and starting positions, from which r²SCAN relaxed it, with its middle held. A reconstruction may have been missed, and no other thickness was tried.", "The values leave out spin–orbit coupling.", "The remaining notes are on the crystal's structure and ground state.", "Without a U, r²SCAN can turn an insulating oxide or halide with moments into a metal.", "r²SCAN can give a metal moments that are too large, or that the real one lacks, and can choose the wrong order."], "caution": "Some of these results are doubtful; see the notes after them.", "structure": {"cell": {"a": 5.63, "b": 5.853, "c": 9.83, "beta": 124.44}, "sites": [["Ca", "2a", 0, 0.193, 0], ["La", "2a", 0.4698, 0.3036, 0.5014], ["Bi", "2a", 0.7322, 0.2466, 0.2499], ["Fe", "2a", 0.2334, 0.2488, 0.7523], ["O", "2a", -0.0001, 0.4375, 0.8056], ["O", "2a", 0.1071, 0.0324, 0.3123], ["O", "2a", 0.3569, 0.4605, 0.1928], ["O", "2a", 0.4673, 0.0617, 0.6989], ["O", "2a", 0.5806, 0.2887, 0.9867], ["O", "2a", 0.8957, 0.205, 0.5162]], "relaxed_in": "r²SCAN", "starting_structure": "a calculated one from the Alexandria database", "slab": {"atoms": 40, "thickness_A": 16.2, "surface_cell": {"a": 5.63, "b": 5.85, "gamma": 90.0}}}, "values": {"mean_surface_energy_J_per_m2": 0.79, "work_function_eV": [4.76, 2.67], "mean_tensile_surface_stress_averaged_over_directions_N_per_m": 1.0, "outer_atoms_move_out_from_slab_middle_A": [{"O": -0.36}, {"O": 0.05}], "moment_within_spheres_of_topmost_atoms_μB": [{"Fe": 2.88}, {"Fe": 3.72}], "their_moment_within_spheres_in_the_crystal_μB": [{"Fe": 3.74}, {"Fe": 3.74}]}, "ground_state": {"method": "r²SCAN", "program": "dft", "energy_above_hull_meV_per_atom": 93, "magnetic_order": "ferromagnetic"}, "notes_on_the_results": {"notes": ["In r²SCAN+U (U = 2.5 eV on Fe) the crystal is a metal. Here it's relaxed and cut without the U, which our slabs keep only for closed shells, or for magnets with a clear gap. The slab's d or f electrons may still have settled in other orbitals than the crystal's, which isn't checked directly.", "Another cut of this face gives 0.96 J/m², as the mean of its two sides."]}, "run_times": {"this_property": ["The learned potential PET-OMat, first guess at the structure, which DFT may not use (20 atoms): 8 s on 4 vCPUs (Intel Xeon).", "The learned potential PET-OMat, screening and relaxations of candidate slabs, 3 runs (at most 96 atoms): from 2.1 min (1 face) to 6.2 min (14 faces) on 16 vCPUs (AMD EPYC), summing to 11 min.", "r²SCAN relaxation in a fixed cell, 4 runs (spin-polarised, cell with vacuum): from 3.0 min (40 atoms, 35 k-points, 8 steps) to 18 min (80 atoms, 28 k-points, 10 steps) on 16 vCPUs (AMD EPYC), summing to 31 min.", "r²SCAN single point, 8 runs (spin-polarised): from 2.2 min (20 atoms, 840 k-points) to 12 min (80 atoms, 50 k-points, cell with vacuum) on 16 vCPUs (AMD EPYC), summing to 35 min.", "r²SCAN single point with band energies (40 atoms, 70 k-points, bands at 29 k-points, spin-polarised, cell with vacuum): 4.1 min on 16 vCPUs (AMD EPYC).", "Together these used 22 vCPU-hours.", "These runs were for 4 cuts of its faces together."]}}